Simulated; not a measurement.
{"formula": "Ru2TiSn", "space_group": "Fm-3m", "property": "Bader charges", "method": {"name": "r²SCAN, with Bader's analysis of the density", "program": "our DFT code", "known_error": "In our tests on over 100 crystals, our DFT code's and VASP's mean charges of an element differed by 0.01 e in the median, and by about 0.3 e at most, in perchlorates, where our DFT code's match a calculation with all the electrons."}, "notes": ["A Bader charge is not an oxidation state: in a salt it's usually smaller, and in an alloy it also counts how the atoms share the space.", "Our own script averages the atoms' charges, and gives any maximum of the density on a bond between two like atoms of a non-metal or metalloid to those atoms.", "The values leave out spin–orbit coupling.", "The remaining notes are on the crystal's structure and ground state.", "The ground state's two gaps alone don't show whether spin–orbit coupling has inverted the bands.", "In an intermetallic compound, boride, carbide or silicide of a transition metal, the gap in r²SCAN can be too wide as well as too narrow."], "values": {"mean_charges_e": {"Ru": -0.96, "Ti": 1.48, "Sn": 0.45}, "mean_basin_volumes_Å3": {"Ru": 18.2, "Ti": 9.3, "Sn": 15.4}}, "structure": {"cell": {"a": 6.252}, "sites": [["Ru", "8c", 0.25, 0.25, 0.25], ["Ti", "4a", 0, 0, 0], ["Sn", "4b", 0.5, 0.5, 0.5]], "relaxed_in": "r²SCAN", "starting_structure": "a calculated one from the Materials Cloud three-dimensional crystals database, as copied in the data set Massive Atomic Diversity"}, "ground_state": {"method": "r²SCAN", "program": "our DFT code", "energy_above_hull_meV_per_atom": 0, "magnetic_order": "none"}, "run_times": {"this_property": ["Our DFT code, r²SCAN single point with Bader charges (4 atoms, 9×9×9 k-mesh): 3 s on 4 vCPUs (AMD EPYC)."]}}